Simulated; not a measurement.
{"formula": "Th2In", "space_group": "I4/mcm", "property": "Bader charges", "method": {"name": "r²SCAN, with Bader's analysis of the density", "program": "our DFT code", "known_error": "In our tests on over 100 crystals, our DFT code's and VASP's mean charges of an element differed by 0.01 e in the median, and by about 0.3 e at most, in perchlorates, where our DFT code's match a calculation with all the electrons."}, "notes": ["A Bader charge is not an oxidation state: in a salt it's usually smaller, and in an alloy it also counts how the atoms share the space.", "Our own script averages the atoms' charges, and gives any maximum of the density on a bond between two like atoms of a non-metal or metalloid to those atoms.", "Electrons between the atoms, as in an electride, count as an atom's unless the density has a maximum there.", "The values leave out spin–orbit coupling."], "caution": "The crystal's structure or ground state is in some doubt; see the notes after the results.", "values": {"mean_charges_e": {"Th": 0.59, "In": -1.19}, "mean_basin_volumes_Å3": {"Th": 31.9, "In": 28.6}}, "structure": {"cell": {"a": 7.84, "c": 6.021}, "sites": [["Th", "8h", 0.1523, 0.6523, 0], ["In", "4a", 0, 0, 0.25]], "relaxed_in": "r²SCAN", "starting_structure": "a calculated one from the Materials Project"}, "ground_state": {"method": "r²SCAN", "program": "our DFT code", "energy_above_hull_meV_per_atom": 8, "magnetic_order": "none"}, "notes_on_the_results": {"notes": ["The remaining notes are on the crystal's structure and ground state.", "Learned potentials relaxed some other structures of this formula and put them higher, and DFT didn't calculate them, so one may still be lower."]}, "run_times": {"this_property": ["Our DFT code, r²SCAN single point with Bader charges (6 atoms, 8×8×8 k-mesh): 16 s on 4 vCPUs (AMD EPYC)."]}}